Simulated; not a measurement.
{"material": "WSSe (S–W–Se from the bottom) on MoSSe (S–Mo–Se from the bottom), parallel", "series": ["One layer on MoSSe (S–Mo–Se from the bottom), parallel, on a common lattice: the upper layer changes", "WSSe (S–W–Se from the bottom) on one layer, parallel, on a common lattice: the lower layer changes"], "method": "Plane-wave PAW DFT in VASP, with static nuclei and a dipole correction, for a free-standing stack. It's relaxed in r²SCAN+rVV10 at 380 eV and 12×12 k-points, and again in each of rev-vdW-DF2, optB86b-vdW and LDA, on that method's own lattice. The layers are strained to one lattice, at which their tensions cancel, so there is no moiré. HSE06-D3(BJ) gives single points on the r²SCAN+rVV10 structures, at 350 eV and 9×9 k-points. Levels are generalised Kohn–Sham ones, on the mesh and the lines of symmetry, or for HSE06 on its mesh and at the main method's edges and valleys. Spin–orbit coupling is left out unless it's named, and starts with spin were tried in r²SCAN+rVV10. Each layer's type of structure is assumed, and it may never have been made in that form. The whole upper layer is shifted along the cell's long diagonal, and at each shift only its mean place in the plane is held. Each stacking keeps its symmetry, which in the hollows is threefold. Barriers and stresses are read from a Fourier series through those energies and slopes. Real bilayers switch by moving their walls, so the barrier gives no coercive field. The FFT grids are set by hand, so that compared runs share them, and VASP warns wherever one is under its accurate size.", "definitions": "In the eclipsed stacking the facing anions lie over each other, and the hollow ones are a third and two thirds of the cell's long diagonal from it. A stacking's letters are its planes' sites from the bottom, with capitals for the anions and a space between layers. Two layers are parallel if the sites run the same way from the first plane of each to its second. The binding energy is against the layers alone on the same lattice, per area of one interface, and a spacing is between the facing planes of atoms. The potential's step is the electrostatic potential in the vacuum above less that below, and so is positive where the dipole points up. An electron's vacuum level is that much higher below than above. The polarisation is the dipole per area, which is ε₀ times the step. The moved electrons are those that cross the middle of a gap as the layers are put together.", "known_errors": ["Against measurements, r²SCAN+rVV10's mean absolute error, as a share of their mean, is 16% for the steps of BN's and four dichalcogenides' parallel stacks of 2 to 6 layers (chiefly Wang et al., arXiv:2108.07659, and Cao et al., arXiv:2407.20303; 14 values, mostly too low; 18% in changes between like cases, with 13 of 16 the right way; mark met); 2.8% for a BN bilayer's steps up to 1.7 GPa (arXiv:2609.30491; 5 values, mostly too high; 13% in changes between like cases, with 10 of 10 the right way; mark met); 6% for the splittings at K between the layers of WSe₂ (2 values; 36% in changes between like cases, with 1 of 1 the right way; mark met); 7% for bilayers' shear modes (10 values, mostly too low; 29% in changes between like cases, with 4 of 4 the right way; mark met); 6% for their breathing modes (7 values, mostly too low; 48% in changes between like cases, with 5 of 5 the right way; mark met); 51% for a shear wall's width in WS₂ (Weston et al., arXiv:1911.12664, who don't define it; 1 value, too high; mark missed); 0.3% for hexagonal layers' lattice constants, against their bulk crystals' (11 values, mostly too high; 2.2% in changes between like cases, with 53 of 53 the right way; mark met); 1.6% for the distances between layers' middles, against their bulk crystals' (13 values, mostly too high; 3.4% in changes between like cases, with 67 of 67 the right way; mark met). The marks are our own, and were set beforehand.", "Barriers and binding energies weren't checked against measurements. In an early sample of these bilayers, the bridge's energy differs from the RPA's by 6% (40 cases, and 30% at worst) in r²SCAN+rVV10, and by 77% (40 cases, mostly above, and 124% at worst) in HSE06-D3(BJ). Neither the RPA nor HSE06-D3(BJ) has its own spacings, on which that energy depends steeply.", "The LDA has no long-range dispersion. Its binding energies in an early sample of bilayers differ from r²SCAN+rVV10's by 34% (144 cases, mostly below, and 50% at worst).", "In an early sample, Quantum ESPRESSO differs from VASP by 7% (47 cases, mostly below, and at worst −9.9 against +1.9 mV) in the step, and 11% (56 cases, mostly below, and 18% at worst) in the bridge's energy. Each such percentage is the sum of the differences' sizes over the sum of the values'. A later case can differ by more than the sample's worst.", "A Janus layer's own step differs between the codes through Quantum ESPRESSO's potentials, which were made for PBE. In one MoSSe layer its step is 11% under VASP's with PseudoDojo's and 5% over with SG15's, while harder potentials move VASP's by under 2%.", "Band edges and gaps weren't checked against measurements. These methods' gaps, HSE06's included, are usually under a free layer's quasiparticle gap."], "layers_from_the_bottom": [{"layer": "MoSSe (S–Mo–Se from the bottom)", "structure": "trigonal prismatic (H)", "r²SCAN+rVV10": {"own_lattice_constant_A": 3.236, "strain_percent": 0.02, "size_of_its_own_step_V": 0.741}}, {"layer": "WSSe (S–W–Se from the bottom)", "structure": "trigonal prismatic (H)", "r²SCAN+rVV10": {"own_lattice_constant_A": 3.237, "strain_percent": -0.02, "size_of_its_own_step_V": 0.716}}], "symmetry": "The two hollow stackings aren't related by symmetry, so they can differ in energy, and their dipoles needn't be opposite.", "lattice_constant_A": {"r²SCAN+rVV10": 3.236, "rev-vdW-DF2": 3.231, "optB86b-vdW": 3.229, "LDA": 3.186}, "binding_energy_in_the_lower_hollow_meV_per_A2": {"r²SCAN+rVV10": 21.62, "LDA": 13.05}, "stackings": {"first hollow": {"sites": "AbA BcB", "spacing_A": {"r²SCAN+rVV10": 3.182, "rev-vdW-DF2": 3.086, "optB86b-vdW": 3.102, "LDA": 2.963}, "potential's_step_mV": {"r²SCAN+rVV10": 1360.4, "rev-vdW-DF2": 1351.4, "optB86b-vdW": 1364.3, "LDA": 1273.8, "HSE06-D3(BJ)": 1446.5}, "upward_force_left_on_the_upper_layer_eV_per_A_per_cell": {"HSE06-D3(BJ)": -0.144}, "electrons_moved_up_1e12_per_cm2": {"r²SCAN+rVV10": [3.1]}, "shear_mode_of_rigid_layers_per_cm": {"r²SCAN+rVV10": 17.4, "rev-vdW-DF2": 18.8, "optB86b-vdW": 18.4, "LDA": 21.3}, "breathing_mode_of_rigid_layers_per_cm": {"r²SCAN+rVV10": 29.3, "rev-vdW-DF2": 30.3, "optB86b-vdW": 29.8, "LDA": 30.8}, "gap_eV": {"r²SCAN+rVV10": 1.228, "rev-vdW-DF2": 1.14, "rev-vdW-DF2 with spin–orbit coupling": 1.027, "optB86b-vdW": 1.158, "LDA": 1.095, "HSE06": 1.603}, "valence_and_conduction_edges_against_the_vacuum_above_eV": {"r²SCAN+rVV10": [-4.694, -3.466], "rev-vdW-DF2": [-4.714, -3.574], "rev-vdW-DF2 with spin–orbit coupling": [-4.7, -3.673], "optB86b-vdW": [-4.671, -3.514], "LDA": [-4.712, -3.617], "HSE06": [-4.863, -3.261]}, "their_places": {"r²SCAN+rVV10": ["Γ, with 73% and 27% on the layers from the bottom", "K, with 0% and 100% on the layers from the bottom"], "rev-vdW-DF2 with spin–orbit coupling": ["Γ, with 69% and 31% on the layers from the bottom", "0.55 of the way from Γ to K, with 17% and 83% on the layers from the bottom"], "HSE06": ["Γ, with 74% and 26% on the layers from the bottom", "K, with 0% and 100% on the layers from the bottom"]}}, "second hollow": {"sites": "AbA CaC", "energy_over_the_first_hollow_meV_per_cell": {"r²SCAN+rVV10": 4.58, "optB86b-vdW": 6.13, "LDA": 8.39, "HSE06-D3(BJ)": 8.95}, "spacing_A": {"r²SCAN+rVV10": 3.219, "rev-vdW-DF2": 3.134, "optB86b-vdW": 3.143, "LDA": 3.024}, "potential's_step_mV": {"r²SCAN+rVV10": 1463.1, "rev-vdW-DF2": 1468.7, "optB86b-vdW": 1475.6, "LDA": 1425.0, "HSE06-D3(BJ)": 1542.1}, "upward_force_left_on_the_upper_layer_eV_per_A_per_cell": {"HSE06-D3(BJ)": -0.142}, "electrons_moved_up_1e12_per_cm2": {"r²SCAN+rVV10": [-0.07]}, "shear_mode_of_rigid_layers_per_cm": {"r²SCAN+rVV10": 15.8, "rev-vdW-DF2": 16.7, "optB86b-vdW": 16.5, "LDA": 18.5}, "breathing_mode_of_rigid_layers_per_cm": {"r²SCAN+rVV10": 29.2, "rev-vdW-DF2": 30.0, "optB86b-vdW": 29.8, "LDA": 30.0}, "gap_eV": {"r²SCAN+rVV10": 1.167, "rev-vdW-DF2": 1.077, "rev-vdW-DF2 with spin–orbit coupling": 0.957, "optB86b-vdW": 1.093, "LDA": 1.048, "HSE06": 1.549}, "valence_and_conduction_edges_against_the_vacuum_above_eV": {"r²SCAN+rVV10": [-4.63, -3.463], "rev-vdW-DF2": [-4.65, -3.573], "rev-vdW-DF2 with spin–orbit coupling": [-4.638, -3.681], "optB86b-vdW": [-4.606, -3.513], "LDA": [-4.653, -3.606], "HSE06": [-4.806, -3.257]}, "their_places": {"r²SCAN+rVV10": ["Γ, with 80% and 20% on the layers from the bottom", "K, with 0% and 100% on the layers from the bottom"], "rev-vdW-DF2 with spin–orbit coupling": ["Γ, with 77% and 23% on the layers from the bottom", "0.55 of the way from Γ to K, with 12% and 88% on the layers from the bottom"], "HSE06": ["Γ, with 79% and 21% on the layers from the bottom", "K, with 0% and 100% on the layers from the bottom"]}}, "bridge": {"sites": "midway between the hollows", "energy_over_the_first_hollow_meV_per_cell": {"r²SCAN+rVV10": 16.46, "LDA": 22.74, "HSE06-D3(BJ)": 31.21}, "spacing_A": {"r²SCAN+rVV10": 3.306, "LDA": 3.137}, "potential's_step_mV": {"r²SCAN+rVV10": 1414.5, "LDA": 1354.8, "HSE06-D3(BJ)": 1497.5}, "upward_force_left_on_the_upper_layer_eV_per_A_per_cell": {"HSE06-D3(BJ)": -0.133}}, "eclipsed": {"sites": "AbA AbA", "energy_over_the_first_hollow_meV_per_cell": {"r²SCAN+rVV10": 70.18, "optB86b-vdW": 72.12, "LDA": 72.15, "HSE06-D3(BJ)": 131.63}, "spacing_A": {"r²SCAN+rVV10": 3.792, "rev-vdW-DF2": 3.713, "optB86b-vdW": 3.718, "LDA": 3.733}, "potential's_step_mV": {"r²SCAN+rVV10": 1424.3, "rev-vdW-DF2": 1427.0, "optB86b-vdW": 1438.1, "LDA": 1373.4, "HSE06-D3(BJ)": 1507.2}, "upward_force_left_on_the_upper_layer_eV_per_A_per_cell": {"HSE06-D3(BJ)": -0.109}}}, "sliding_between_the_hollows": {"change_in_the_step_from_the_first_to_the_second_mV": {"r²SCAN+rVV10": 102.7, "rev-vdW-DF2": 117.2, "optB86b-vdW": 111.3, "LDA": 151.2, "HSE06-D3(BJ)": 95.5}, "half_the_change_in_polarisation_pC_per_m": {"r²SCAN+rVV10": 0.455, "rev-vdW-DF2": 0.519, "optB86b-vdW": 0.493, "LDA": 0.67, "HSE06-D3(BJ)": 0.423}, "methods_agree_on_that_change's_sign": "yes", "methods_agree_on_the_lower_hollow": "yes", "barrier_from_the_lower_hollow_meV_per_cell": {"r²SCAN+rVV10": 16.52, "LDA": 22.87}, "barrier_from_the_lower_hollow_meV_per_A2": {"r²SCAN+rVV10": 1.821, "LDA": 2.601}, "barrier_from_the_higher_hollow_meV_per_cell": {"r²SCAN+rVV10": 11.93, "LDA": 14.48}, "largest_shear_stress_out_of_the_lower_hollow_MPa": {"r²SCAN+rVV10": 475.0, "optB86b-vdW": 531.0, "LDA": 694.0}}, "r²SCAN+rVV10_along_the_long_diagonal": {"shift_from_the_eclipsed_stacking_A": [0.0, 0.934, 1.868, 2.335, 2.803, 3.27, 3.737, 4.671], "energy_meV_per_cell": [70.18, 44.59, 0.0, 8.97, 16.46, 11.73, 4.58, 45.16], "spacing_A": [3.792, 3.539, 3.182, 3.247, 3.306, 3.273, 3.219, 3.544], "potential's_step_mV": [1424.3, 1409.0, 1360.4, 1380.3, 1414.5, 1446.4, 1463.1, 1426.4]}, "r²SCAN+rVV10_structure_in_the_first_hollow": {"cell_A": [[2.8026, -1.6181, 0.0], [2.8026, 1.6181, 0.0], [0.0, 0.0, 24.0]], "fractional_positions": {"S": "0.0000 0.0000 0.2993; 0.3333 0.3333 0.5660", "Mo": "0.3333 0.3333 0.3628", "Se": "0.0000 0.0000 0.4334; 0.3333 0.3333 0.7007", "W": "0.6667 0.6667 0.6299"}}, "run_times": ["r²SCAN+rVV10 relaxation in VASP, 15 runs (3 to 6 atoms): 67 to 414 s each on 8 vCPUs (AMD EPYC, Intel Xeon).", "r²SCAN+rVV10 relaxation in VASP, 6 runs (6 atoms): 181 to 656 s each on 16 vCPUs (AMD EPYC).", "r²SCAN+rVV10 single point and bands in VASP, 2 runs (6 atoms): 138 to 143 s each on 16 vCPUs (AMD EPYC, Intel Xeon).", "r²SCAN+rVV10 single points in VASP, 2 runs (6 atoms): 419 to 464 s each on 8 vCPUs (AMD EPYC, Intel Xeon).", "rev-vdW-DF2 relaxation in VASP, 18 runs (3 to 6 atoms): 28 to 317 s each on 8 vCPUs (AMD EPYC, Intel Xeon).", "rev-vdW-DF2 single point and bands in VASP, 2 runs (6 atoms): 128 to 175 s each on 8 vCPUs (AMD EPYC, Intel Xeon).", "rev-vdW-DF2 single point and bands with spin–orbit coupling in VASP, 2 runs (6 atoms): 347 to 348 s each on 16 vCPUs (AMD EPYC).", "rev-vdW-DF2 single points in VASP, 2 runs (6 atoms): 188 to 196 s each on 8 vCPUs (AMD EPYC).", "optB86b-vdW relaxation in VASP, 18 runs (3 to 6 atoms): 32 to 411 s each on 8 vCPUs (AMD EPYC, Intel Xeon).", "optB86b-vdW single point and bands in VASP, 2 runs (6 atoms): 83 to 102 s each on 8 vCPUs (AMD EPYC).", "optB86b-vdW single points in VASP, 2 runs (6 atoms): 318 to 347 s each on 8 vCPUs (AMD EPYC).", "LDA relaxation in VASP, 18 runs (3 to 6 atoms): 14 to 322 s each on 8 vCPUs (AMD EPYC, Intel Xeon).", "LDA single point and bands in VASP, 2 runs (6 atoms): 107 to 148 s each on 8 vCPUs (AMD EPYC).", "LDA single points in VASP, 2 runs (6 atoms): 245 to 291 s each on 8 vCPUs (AMD EPYC, Intel Xeon).", "HSE06-D3(BJ) single point in VASP, 4 runs (6 atoms): 781 to 1,164 s each on 32 vCPUs (AMD EPYC, Intel Xeon).", "r²SCAN+rVV10 single points with spin in VASP, 2 runs (6 atoms): 417 to 530 s each on 8 vCPUs (AMD EPYC, Intel Xeon).", "r²SCAN+rVV10 single points of the layers, together and alone, in VASP, 2 runs (6 atoms): 184 to 231 s each on 8 vCPUs (AMD EPYC)."]}